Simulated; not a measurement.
{"formula": "C28H32Cl2MnN8O2", "space_group": "P-1", "property": "magnetic ordering temperature, exchange couplings and magnons", "method": {"name": "r²SCAN+rVV10 fit to collinear orders' energies, with a classical Monte Carlo", "program": "The DFT code and UppASD 6.0.2", "known_error": "On insulators in our tests, it came within a quarter of the measured ordering temperature for 8 of 17, and was mostly too high."}, "notes": ["These values belong to the calculated collinear order, which may well not be the real one, and another order would have others.", "The couplings are from the energies of collinear orders, with the relaxed crystal held. 12 runs were made, in cells of up to 146 atoms. The k-meshes have 8 to 12 points.", "The remaining notes are on the crystal's structure and ground state.", "Without a U, the gap in r²SCAN+rVV10 of a compound with moments on an open d shell can be several times too narrow.", "r²SCAN+rVV10 can choose the wrong magnetic order, or give one to a crystal that really has none."], "caution": "Some of these results are doubtful; see the notes after them.", "values": {"curie_temperature_K": null}, "structure": {"cell": {"a": 8.609, "b": 9.056, "c": 9.63, "alpha": 91.81, "beta": 71.74, "gamma": 96.16}, "sites": [["N", "2i", 0.0592, 0.7672, 0.9505], ["N", "2i", 0.1158, 0.0559, 0.764], ["N", "2i", 0.1404, 0.1322, 0.5422], ["N", "2i", 0.205, 0.5815, 0.8597], ["H", "2i", -0.043, 0.5366, 0.2447], ["H", "2i", -0.0248, 0.8612, 0.6188], ["H", "2i", 0.0434, 0.7925, 0.2694], ["H", "2i", 0.1432, 0.3041, 0.1275], ["H", "2i", 0.2308, 0.2183, 0.3331], ["H", "2i", 0.1957, 0.7248, 0.4199], ["H", "2i", 0.2842, -0.0073, 0.0974], ["H", "2i", 0.2954, 0.3752, 0.8504], ["H", "2i", 0.2934, 0.7534, 0.9828], ["H", "2i", 0.2881, 0.4796, 0.3534], ["H", "2i", 0.3414, 0.0907, 0.9603], ["H", "2i", 0.3089, 0.9141, 0.7005], ["H", "2i", 0.3353, 0.0045, 0.42], ["H", "2i", 0.4278, 0.5304, 0.8725], ["H", "2i", 0.4433, 0.7329, 0.6377], ["H", "2i", 0.4218, 0.2584, 0.6294], ["Mn", "1a", 0, 0, 0], ["C", "2i", 0.0641, 0.5571, 0.821], ["C", "2i", 0.0583, 0.1418, 0.6864], ["C", "2i", 0.0546, 0.3593, 0.4625], ["C", "2i", 0.0253, 0.3274, 0.1216], ["C", "2i", 0.1135, 0.209, 0.4205], ["C", "2i", 0.1085, 0.6273, 0.4557], ["C", "2i", 0.1615, 0.4878, 0.418], ["C", "2i", 0.1983, 0.709, 0.9369], ["C", "2i", 0.2395, -0.0115, 0.6649], ["C", "2i", 0.2561, 0.0341, 0.5264], ["C", "2i", 0.3409, 0.4894, 0.8146], ["C", "2i", 0.4215, 0.4949, 0.6512], ["C", "2i", 0.4677, 0.6303, 0.5773], ["C", "2i", 0.4542, 0.3642, 0.5725], ["O", "2i", 0.2413, 0.0568, 1.0403], ["Cl", "2i", 0.4176, 0.8522, 0.1817]], "relaxed_in": "r²SCAN+rVV10", "starting_structure": "a measured one from the Crystallography Open Database"}, "ground_state": {"method": "r²SCAN+rVV10", "program": "dft", "energy_above_hull_meV_per_atom": 181, "magnetic_order": "ferromagnetic", "kind_of_order_is_decided_in_this_method": false}, "notes_on_the_results": {"notes": ["The fit is too poor for any of the figures below to be given as a value. Such a misfit comes from couplings of more than two spins, from orbitals that are filled differently in different orders, or from longer couplings than could be fitted.", "They are fitted to E = −Σ J e·e over pairs of unit vectors, so a positive J favours parallel spins. There are 3 couplings, out to 9.6 Å, which take in those of longer bonds. Of the couplings, 2 are too small to tell from none, and taken as none. The fit misses the energies by 0.01 meV per spin, where those energies span 0.02 meV per spin. The spins are Mn 5.0 μB, by the orders' net moments.", "No coupling reaches 0.01 meV, so its spins are as good as free, and there are no values.", "The remaining notes are on the crystal's structure and ground state.", "The crystal's relaxation moved far from the starting structure.", "Its volume ends 11% smaller and its cell's c ends 10% shorter than in the measured structure from which it began. The calculation leaves out thermal and zero-point expansion.", "The magnetic order is undecided, since the lowest states are too close to rank with confidence. The spins lie 8.6 Å or more apart and hardly couple, so they would be paramagnetic at all but the lowest temperatures."]}, "run_times": {"this_property": ["r²SCAN+rVV10 single point, 12 runs (146 atoms, spin-polarised): from 26 s to 50 s (both of those: 12 k-points) on 16 vCPUs (AMD EPYC), summing to 7.8 min."]}}